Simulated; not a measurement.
{"formula": "YSc2Mg", "space_group": "P4/mmm", "property": "orbital make-up of the electronic states", "method": {"name": "r²SCAN, with Löwdin's projections of the states", "program": "our DFT code", "known_error": "In our tests on 61 crystals, our DFT code and VASP agreed within 0.05 eV on a centre and 1 point on a share nine times in ten, but another choice of orbitals often changes a share by 10 to 60% of itself, and typically moves a centre by 0.1 eV, or by 0.3 for an early metal's d and 0.7 for a metal's p."}, "notes": ["Our DFT code projects the states on free atoms' orbitals, made orthogonal by Löwdin's method, and our own script averages over energy, so counts and shares are approximate.", "A shell's centre is the mean energy of the middle 80% of its filled states, over all its element's atoms, and its marks are the means around their 10% and 90% points. Its count includes its share of the bonds, so a formally empty shell has one too.", "Energies are from the Fermi level, and states are counted down to −17 eV. A shell may have gaps between its marks, so its centre is a mean and needn't be a level. Weight in a distant band can pull a mark far out, and the centre too.", "Densities of states are of both spins, and are converged to about 5%, except beside narrow peaks and in dips. Those at the Fermi level are averaged over about 0.1 eV, so beside a steep edge they take in its tail.", "The rest of the states lies in shells that aren't named, such as most elements' outer s, or in no orbital, as between the atoms. Most metals' empty p shells aren't projected on, so their neighbours' counts and shares take in part of that weight.", "The d shells of Y and Sc are wide enough to take in part of the neighbours' states, so their weight in the filled states and at the Fermi level can be too high.", "The remaining notes are on the crystal's structure and ground state.", "r²SCAN can give a metal moments that are too large, or that the real one lacks, and can choose the wrong order."], "values": {"filled_shells": {"Y 4d": {"electrons_per_atom": 2.3, "centre_eV": -0.86, "lower_mark_eV": -2.0, "upper_mark_eV": -0.2}, "Sc 3d": {"electrons_per_atom": 1.9, "centre_eV": -0.8, "lower_mark_eV": -2.1, "upper_mark_eV": -0.2}}, "states_at_the_fermi_level_per_eV_per_atom": 0.8, "mean_states_per_eV_per_atom_in_ranges_from_the_fermi_level": {"−1.5 to 0 eV": 1.05, "−0.3 to 0 eV": 1.2, "0 to 0.3 eV": 0.73, "0 to 1.5 eV": 1.16}, "shares_at_the_fermi_level_percent": {"Sc 3d": 47, "Y 4d": 26, "the rest": 27}, "states_at_the_fermi_level_per_eV_per_atom_of_its_element": {"Y 4d": 0.83, "Sc 3d": 0.76}}, "structure": {"cell": {"a": 3.503, "c": 8.594}, "sites": [["Y", "1a", 0, 0, 0], ["Sc", "2h", 0.5, 0.5, 0.2714], ["Mg", "1b", 0, 0, 0.5]], "relaxed_in": "r²SCAN", "starting_structure": "a calculated one from the Alexandria database"}, "ground_state": {"method": "r²SCAN", "program": "our DFT code", "energy_above_hull_meV_per_atom": 68, "magnetic_order": "antiferromagnetic"}, "notes_on_the_results": {"notes": ["Within 1.5 eV of the Fermi level the density of states, per eV and atom and averaged over about 0.1 eV, is highest (1.81) at the upper end of that range. Within 1.5 eV of the Fermi level it is lowest (0.51) at +0.35 eV."]}, "run_times": {"this_property": ["Our DFT code, r²SCAN single point with density of states (4 atoms, 400 k-points, 2,888-point k-mesh for the density of states, spin-polarised): 38 s on 16 vCPUs (Intel Xeon)."]}}